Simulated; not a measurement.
{"formula": "ZnNi4O8", "space_group": "R-3m", "property": "relaxed structure and formation energy", "method": {"name": "r²SCAN", "program": "dft", "known_error": "On oxides and halides in our tests, it missed measured formation enthalpies by 0.07 eV per atom and volumes by 1% on average. Its competing phases and elements may have used any of our builds. Put on one zero, their energies agreed within 0.13 meV per atom in nine of ten, but about one magnetic run in fifty ended in another state."}, "notes": ["A learned potential took the relaxation's first steps, and DFT finished it. No distortion of lower symmetry was looked for, except any that an order of spins or orbitals brings, so the crystal may be unstable against one.", "The hull is built from a list of measured and predicted phases of these elements, in the same method. Most of those were relaxed by a learned potential and then loosely by DFT, which in a few left the potential's cell as it was.", "In our tests the cohesive energies of 22 transition metals missed by 0.4 eV per atom on average, and a compound carries its elements' errors in proportion.", "A label such as Ni1 counts that element's sites, in the structure's order.", "The formation energy is relative to hcp Zn, ferromagnetic fcc Ni and O₂ molecules.", "The relaxed crystal is itself among the listed phases, one from the Materials Project.", "Without a U, r²SCAN can turn an insulating oxide or halide with moments into a metal.", "r²SCAN can give a metal moments that are too large, or that the real one lacks, and can choose the wrong order."], "caution": "Some of these results are doubtful; see the notes after them.", "structure": {"cell": {"a": 5.647, "c": 14.779}, "sites": [["Zn", "3a", 0, 0, 0], ["Ni", "3b", 0, 0, 0.5], ["Ni", "9d", 0.5, 0, 0.5], ["O", "6c", 0, 0, 0.2307], ["O", "18h", 0.1548, 0.8452, 0.0992]], "relaxed_in": "r²SCAN", "before_relaxation": {"source": "a calculated one from the Alexandria database", "space_group": "R-3m", "cell": {"a": 5.706, "c": 15.011}, "sites": [["Zn", "3a", 0, 0, 0], ["Ni", "3b", 0, 0, 0.5], ["Ni", "9d", 0.5, 0, 0.5], ["O", "6c", 0, 0, 0.23], ["O", "18h", 0.1539, 0.8461, 0.0994]]}}, "values": {"formation_energy_eV_per_atom": -1.07, "energy_above_hull_meV_per_atom": 31, "cohesive_energy_eV_per_atom": 4.36, "band_gap_eV": 0.0, "states_at_fermi_level_per_eV_per_atom": 0.04, "unenhanced_sommerfeld_coefficient_mJ_per_K2_per_mol_of_atoms": 0.1, "density_g_per_cm3": 5.23, "volume_Å3_per_atom": 10.47, "magnetic_order": "antiferromagnetic", "kind_of_order_is_decided_in_this_method": true, "net_moment_μB_per_formula_unit": 0.0, "dimensions_of_bonding": 3, "is_polar": false, "nearest_neighbours_Å": {"Ni–O": 1.86, "Zn–O": 2.11}, "neighbours": {"Zn": "6 O at 2.11 Å [ZnO₆ octahedron, angles 77 to 103°]", "Ni1": "6 O at 2.01 Å [NiO₆ octahedron, angles 82 to 98°]", "Ni2": "6 O (4 at 1.86 and 2 at 1.88 Å) [NiO₆ octahedron, angles 82 to 98°]", "O1": "3 Ni at 1.88 Å", "O2": "3 Ni (2 at 1.86 and 1 at 2.01 Å) and 1 Zn at 2.11 Å"}, "shortest_distances_of_other_pairs_Å": {"Ni–Ni": 2.82, "Zn–Ni": 2.95}, "lowest_mixture_of_other_formulas": [{"formula": "ZnNi2O4", "space_group": "I4_1/a", "share_of_atoms": 0.538, "formation_energy_eV_per_atom": -1.277, "structure_is_from": "the Materials Project"}, {"formula": "Ni2O3", "space_group": "R-3c", "share_of_atoms": 0.385, "formation_energy_eV_per_atom": -1.069, "structure_is_by_analogy": true}, {"formula": "O2", "space_group": "C2/m", "share_of_atoms": 0.077, "formation_energy_eV_per_atom": -0.028, "structure_is_from": "the Materials Project"}], "energy_above_that_mixture_meV_per_atom": 31}, "notes_on_the_results": {"notes": ["The states at the Fermi level are averaged over about 0.1 eV. Its bands overlap so little that this average may be what gives it most of them, so they and the Sommerfeld coefficient are only rough.", "Through its 6 O, Zn shares edges with 6 Ni, and corners with 6 Ni. Through its 6 O, Ni1 shares edges with 6 Ni, and corners with 6 Zn. Through its 6 O, Ni2 shares edges with 2 Zn and 6 Ni.", "Learned potentials relaxed some other structures of this formula and put them higher, and DFT didn't calculate them. The nearest is in space group Cm, and is estimated to lie about 115 meV per atom higher.", "Any gap is under 0.05 eV, as the valence and conduction bands touch or nearly do. They are at most 0.02 eV apart."]}, "run_times": {"relaxation_and_ground_state": ["The learned potential PET-OMat, first guess at the structure, which DFT may not use (13 atoms): 11 s on 4 vCPUs (AMD EPYC).", "r²SCAN single point, 2 runs (13 atoms, spin-polarised): 32 s (4×4×4 k-mesh) and 53 s (784 k-points) on 4 vCPUs.", "r²SCAN single point (13 atoms, 9×9×9 k-mesh, spin-polarised): 9 s on 16 vCPUs (AMD EPYC).", "r²SCAN relaxation (13 atoms, 7×7×7 k-mesh, spin-polarised, 6 steps): 17 s on 4 vCPUs (AMD EPYC 9R45).", "r²SCAN single point, 3 runs (13 atoms, 6×6×6 k-mesh, light settings): from 9 s to 16 s (spin-polarised) on 4 vCPUs (Intel Xeon), summing to 40 s.", "r²SCAN single point, 8 runs (spin-polarised): from 6 s (13 atoms, 6×6×6 k-mesh, light settings) to 40 s (26 atoms, 108 k-points, light settings) on 16 vCPUs, summing to 2.4 min.", "r²SCAN single point with band energies, 2 runs (26 atoms, 392 k-points, spin-polarised): 38 s (bands at 25 k-points) and 3.9 min (bands at 226 k-points) on 16 vCPUs.", "Together these used 2.1 vCPU-hours."]}}